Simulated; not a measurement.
{"formula": "MgTi3Zn6", "space_group": "P2_1/m", "property": "relaxed structure and formation energy", "method": {"name": "r²SCAN", "program": "dft", "known_error": "On alloys and other crystals with few anions or none in our tests, it missed measured formation enthalpies by 0.05 eV per atom and volumes by 1.5% on average. Its competing phases and elements may have used any of our builds. Put on one zero, their energies agreed within 0.13 meV per atom in nine of ten, but about one magnetic run in fifty ended in another state."}, "notes": ["A learned potential took the relaxation's first steps, and DFT finished it. No distortion of lower symmetry was looked for, except any that an order of spins or orbitals brings, so the crystal may be unstable against one.", "The hull is built from a list of measured and predicted phases of these elements, in the same method. Most of those were relaxed by a learned potential and then loosely by DFT, which in a few left the potential's cell as it was.", "In our tests the cohesive energies of 22 transition metals missed by 0.4 eV per atom on average, and a compound carries its elements' errors in proportion.", "The states at the Fermi level are averaged over about 0.1 eV.", "A label such as Ti1 counts that element's sites, in the structure's order.", "The formation energy is relative to hcp Mg, ω-Ti (lower in r²SCAN than its usual form) and hcp Zn.", "Our list of phases has no other structure of this formula, so none was compared.", "r²SCAN can give a metal moments that are too large, or that the real one lacks, and can choose the wrong order."], "values": {"formation_energy_eV_per_atom": -0.175, "energy_above_hull_meV_per_atom": 86, "cohesive_energy_eV_per_atom": 2.63, "band_gap_eV": 0.0, "states_at_fermi_level_per_eV_per_atom": 0.35, "unenhanced_sommerfeld_coefficient_mJ_per_K2_per_mol_of_atoms": 0.83, "density_g_per_cm3": 6.05, "volume_Å3_per_atom": 15.37, "magnetic_order": "antiferromagnetic", "kind_of_order_is_decided_in_this_method": true, "net_moment_μB_per_formula_unit": 0.0, "dimensions_of_bonding": 3, "is_polar": false, "nearest_neighbours_Å": {"Zn–Zn": 2.63, "Ti–Zn": 2.7, "Mg–Zn": 2.71}, "neighbours": {"Mg": "10 Zn at 2.71 to 2.88 Å and 2 Mg at 3.03 Å [cuboctahedron]", "Ti1": "10 Zn at 2.70 to 2.92 Å and 2 Ti at 2.85 Å [cuboctahedron]", "Ti2 and Ti3": "8 Zn at 2.71 to 2.84 Å and 4 Ti at 2.84 to 2.88 Å [cuboctahedron]", "Zn1 and Zn4": "4 Ti at 2.70 to 2.78 Å, 3 Mg at 2.71 to 2.82 Å and 5 Zn at 2.77 to 2.95 Å [cuboctahedron]", "Zn2": "1 Mg at 2.71 Å, 5 Ti at 2.71 to 2.83 Å and 6 Zn (2 at 2.74, 2 at 2.80 and 2 at 2.91 Å) [cuboctahedron]", "Zn3": "5 Zn (1 at 2.67, 2 at 2.80 and 2 at 2.96 Å) and 7 Ti at 2.74 to 2.84 Å [cuboctahedron]", "Zn5": "8 Zn at 2.63 to 2.78 Å, 2 Mg at 2.88 Å and 2 Ti at 2.92 Å [cuboctahedron]", "Zn6": "7 Zn at 2.63 to 2.95 Å, 1 Mg at 2.71 Å and 4 Ti (2 at 2.72, 1 at 2.79 and 1 at 2.81 Å) [cuboctahedron]"}, "shortest_distances_of_other_pairs_Å": {"Mg–Ti": 3.63}, "lowest_mixture_of_other_formulas": [{"formula": "TiZn2", "space_group": "P6_3/mmc", "share_of_atoms": 0.9, "formation_energy_eV_per_atom": -0.29, "structure_is_from": "the Materials Project"}, {"formula": "Mg", "share_of_atoms": 0.1}], "energy_above_that_mixture_meV_per_atom": 86}, "structure": {"cell": {"a": 8.402, "b": 4.069, "c": 9.025, "beta": 95.01}, "sites": [["Mg", "2e", 0.0527, 0.25, 0.3898], ["Ti", "2e", 0.2525, 0.25, 0.9868], ["Ti", "2e", 0.4463, 0.25, 0.5934], ["Ti", "2e", 0.6502, 0.25, 0.2077], ["Zn", "2e", 0.1482, 0.25, 0.6954], ["Zn", "2e", 0.3465, 0.25, 0.2884], ["Zn", "2e", 0.5571, 0.25, 0.8978], ["Zn", "2e", 0.7531, 0.25, 0.5091], ["Zn", "2e", 0.8534, 0.25, 0.8111], ["Zn", "2e", 0.9519, 0.25, 0.0957]], "relaxed_in": "r²SCAN", "before_relaxation": {"source": "a calculated one from the Alexandria database", "space_group": "P2_1/m", "cell": {"a": 8.576, "b": 4.043, "c": 9.093, "beta": 93.85}, "sites": [["Mg", "2e", 0.0535, 0.25, 0.3906], ["Ti", "2e", 0.2523, 0.25, 0.9901], ["Ti", "2e", 0.4494, 0.25, 0.594], ["Ti", "2e", 0.6475, 0.25, 0.2073], ["Zn", "2e", 0.1523, 0.25, 0.6974], ["Zn", "2e", 0.3482, 0.25, 0.2916], ["Zn", "2e", 0.5547, 0.25, 0.9], ["Zn", "2e", 0.7501, 0.25, 0.5035], ["Zn", "2e", 0.8517, 0.25, 0.8112], ["Zn", "2e", 0.9487, 0.25, 0.0984]]}}, "run_times": {"relaxation_and_ground_state": ["The learned potential PET-MAD, first guess at the structure, which DFT may not use (20 atoms): 10 s on 4 vCPUs (Intel Xeon).", "r²SCAN single point (20 atoms, 36 k-points, spin-polarised): 40 s on 4 vCPUs (Intel Xeon).", "r²SCAN single point, 42 runs: from 7 s (20 atoms, 108 k-points, light settings) to 1.7 min (40 atoms, 160 k-points, spin-polarised) on 16 vCPUs, summing to 27 min.", "r²SCAN relaxation, 3 runs (spin-polarised): from 2.0 min (40 atoms, 160 k-points, 6 steps) to 8.8 min (40 atoms, 160 k-points, 5 steps) on 16 vCPUs, summing to 13 min.", "r²SCAN single point with band energies (40 atoms, 160 k-points, bands at 135 k-points, spin-polarised): 3.6 min on 16 vCPUs (Intel Xeon).", "Together these used 12 vCPU-hours."]}}